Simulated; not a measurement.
{"formula": "NaSrCeF6", "space_group": "P3", "property": "effective masses", "method": {"name": "r²SCAN+U without spin–orbit coupling or phonons, as the bare bands' conductivity masses, averaged over each edge's carriers at 300 K", "program": "The DFT code and BoltzTraP2 26.3.1"}, "notes": ["A carrier's mass is the harmonic mean over directions.", "The distance to the next band is the least at one k-point, among the states within 0.1 eV of the edge.", "The moments are held in their order, which a real crystal may have lost at 300 K. Another order, even of nearly the same energy, can halve or double a heavy mass.", "Values are capped at 50 mₑ. A heavier mass is only rough, and the interpolation's noise can make it far too light.", "These masses can depend strongly on the U, and with the same U two codes differed by a quarter in one of our tests. Real carriers in such a crystal may hop as small polarons, which are left out.", "The remaining notes are on the crystal's structure and ground state.", "In our tests on UO₂, CeO₂ and CeF₃, the gap in r²SCAN+U was about 1 to 3 eV too narrow (against the measured gaps in Chen and Kaltsoyannis, J. Phys. Chem. C 126, 11426, 2022; Lukens et al., Chemical Science, 2023; and Itoh et al., Journal of Luminescence, 2009).", "r²SCAN+U can choose the wrong magnetic order, or give one to a crystal that really has none."], "caution": "Some of these results are doubtful; see the notes after them.", "structure": {"cell": {"a": 6.173, "c": 3.802}, "sites": [["Na", "1a", 0, 0, 0], ["Sr", "1b", "1/3", "2/3", 0.2383], ["Ce", "1c", "2/3", "1/3", 0.7196], ["F", "3d", 0.0742, 0.6968, 0.7359], ["F", "3d", 0.3926, 0.0961, 0.2225]], "relaxed_in": "r²SCAN+U (U = 1 eV on Ce)", "starting_structure": "a calculated one, made by putting other elements into a structure from the Materials Project or the Crystallography Open Database and relaxing it with the learned potential PET-OMat"}, "values": {"electron_mass_mₑ": "over 50", "electron_masses_by_direction_mₑ": {"in the ab plane": "over 50", "along c": "over 50"}, "electron_density_of_states_mass_mₑ": "over 50", "distance_to_the_next_conduction_band_of_its_spin_eV": 0.04, "hole_mass_mₑ": "over 50", "hole_masses_by_direction_mₑ": {"in the ab plane": "over 50", "along c": "over 50"}, "hole_density_of_states_mass_mₑ": 44, "effective_density_of_valence_states_at_300_K_per_cm3": 7.3e+21, "distance_to_the_next_valence_band_of_its_spin_eV": "over 3"}, "ground_state": {"method": "r²SCAN+U", "program": "dft", "energy_above_hull_meV_per_atom": 0, "magnetic_order": "antiferromagnetic", "kind_of_order_is_decided_in_this_method": false}, "notes_on_the_results": {"notes": ["Electrons: 15000 mₑ in the ab plane and 17000 along c, with a harmonic mean of 15000. Their density-of-states mass, with all bands and valleys, is 53 mₑ. At the edge's own wavevector, the next band of its spin lies 0.05 eV higher. Among the states within 0.1 eV of the edge, that vertical distance falls to about 0.04 eV.", "Holes: 4800 mₑ in the ab plane and 54000 along c, with a harmonic mean of 6800. Their density-of-states mass, with all bands and valleys, is 43.8 mₑ. At the edge's own wavevector, the next band of its spin lies 4.40 eV lower. Among the states within 0.1 eV of the edge, that vertical distance falls to about 4.33 eV.", "The gap of these bands, 2.05 eV, is well under HSE06's, 4.84, so their edges may be other states than the real ones, or have other shapes.", "The conduction band may be cerium's 4f, which r²SCAN misplaces.", "The magnetic cell is twice as large as the crystal's primitive cell. That folds the bands, so the next band can be the same one, brought from another wavevector.", "The remaining notes are on the crystal's structure and ground state.", "The magnetic order is undecided, since the lowest states are too close to rank with confidence.", "The gap depends on the order: in r²SCAN+U and on the same k-points, another state, with a net moment of 1.0 μB per formula unit, has a gap that is 0.10 eV narrower."], "on_the_method": {"known_error": "We have no test on magnets or on bands as narrow as its electrons' and holes', whose masses depend strongly on the functional and the U, and whose real carriers often hop as small polarons."}}, "run_times": {"this_property": ["r²SCAN+U single point with band energies, 5 runs (18 atoms, 144 k-points, spin-polarised): from 20 s (bands at 1 k-point) to 2.2 min (bands at 320 k-points) on 16 vCPUs (Intel Xeon), summing to 5.9 min.", "BoltzTraP2, band interpolation and Boltzmann transport (18 atoms, 8 bands, 52 irreducible k-points): 5 s on 4 vCPUs (AMD EPYC).", "Together these used 95 vCPU-minutes."]}}